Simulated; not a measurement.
{"formula": "TaV4Sb4", "space_group": "I4/m", "property": "Bader charges", "method": {"name": "r²SCAN, with Bader's analysis of the density", "program": "our DFT code", "known_error": "In our tests on over 100 crystals, our DFT code's and VASP's mean charges of an element differed by 0.01 e in the median, and by about 0.3 e at most, in perchlorates, where our DFT code's match a calculation with all the electrons."}, "notes": ["A Bader charge is not an oxidation state: in a salt it's usually smaller, and in an alloy it also counts how the atoms share the space.", "Our own script averages the atoms' charges, and gives any maximum of the density on a bond between two like atoms of a non-metal or metalloid to those atoms.", "Electrons between the atoms, as in an electride, count as an atom's unless the density has a maximum there.", "The values leave out spin–orbit coupling.", "The remaining notes are on the crystal's structure and ground state.", "r²SCAN can give a metal moments that are too large, or that the real one lacks, and can choose the wrong order."], "caution": "The crystal's structure or ground state is in some doubt; see the notes after the results.", "values": {"mean_charges_e": {"Ta": 0.31, "V": 0.76, "Sb": -0.84}, "mean_basin_volumes_Å3": {"Ta": 17.6, "V": 12.2, "Sb": 28.2}}, "structure": {"cell": {"a": 10.153, "c": 3.483}, "sites": [["Ta", "2a", 0, 0, 0], ["V", "8h", 0.3134, 0.3863, 0], ["Sb", "8h", 0.066, 0.2854, 0]], "relaxed_in": "r²SCAN", "starting_structure": "a calculated one, made by putting other elements into a structure from the Materials Project or the Crystallography Open Database and relaxing it with the learned potential PET-OMat"}, "ground_state": {"method": "r²SCAN", "program": "our DFT code", "energy_above_hull_meV_per_atom": 37, "magnetic_order": "antiferromagnetic"}, "notes_on_the_results": {"notes": ["The remaining notes are on the crystal's structure and ground state.", "In its magnetic order, a distortion strains the crystal by up to 1.3% and shifts atoms by up to 0.07 Å, which is averaged out in the structure that is given."]}, "run_times": {"this_property": ["Our DFT code, r²SCAN single point with Bader charges (9 atoms, 540 k-points, spin-polarised): 1.8 min on 16 vCPUs (AMD EPYC)."]}}